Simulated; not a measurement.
{"formula": "RbHg2", "space_group": "Imma", "property": "surface energy and work function", "of": {"face": "(0 1 1)", "termination": "Rb, with Hg at 0.19 Å beneath it as cut"}, "method": {"name": "r²SCAN on a slab", "program": "dft", "known_error": "In our r²SCAN tests, work functions were 0.2 eV too low on average and up to 0.7 (37 faces of 16 crystals), and five elements' mean surface energies within 21% of measurement; compounds' are untested."}, "notes": ["The surface stress is rough: in our test on one face of a metal, it went from 0.8 to 1.9 N/m with the mesh and the thickness.", "The cut breaks 17.9 Rb–Hg (3.71 to 3.88 Å), 9.0 Rb–Rb (4.30 to 4.53 Å) and 3.0 Hg–Hg (3.22 Å) bonds per nm², for the two new faces together.", "The slab is bare and stoichiometric. A learned potential (PET-OMat) chose its cut and starting positions, from which r²SCAN relaxed it. A reconstruction may have been missed, and no other thickness was tried.", "The values leave out spin–orbit coupling."], "caution": "Some of these results are doubtful; see the notes after them.", "structure": {"cell": {"a": 5.357, "b": 8.371, "c": 9.297}, "sites": [["Rb", "4e", 0, 0.25, 0.0537], ["Hg", "8h", 0, 0.0629, 0.6637]], "relaxed_in": "r²SCAN", "starting_structure": "a calculated one from the Materials Project", "slab": {"atoms": 18, "thickness_A": 18.7, "surface_cell": {"a": 5.36, "b": 6.8, "gamma": 66.8}}}, "values": {"surface_energy_J_per_m2": 0.17, "work_function_eV": 2.23, "tensile_surface_stress_averaged_over_directions_N_per_m": 0.2, "outer_atoms_move_out_from_slab_middle_A": {"Rb": 0.13}}, "ground_state": {"method": "r²SCAN", "program": "dft", "energy_above_hull_meV_per_atom": 0, "magnetic_order": "none"}, "notes_on_the_results": {"notes": ["The atoms of so soft a crystal can stay where the learned potential left them, with forces under the limit, so the outer atoms' moves are unsure.", "Another cut of this face gives 0.28 J/m².", "The remaining notes are on the crystal's structure and ground state.", "Learned potentials relaxed some other structures of this formula and put them higher, and DFT didn't calculate them, so one may still be lower."]}, "run_times": {"this_property": ["The learned potential PET-OMat, first guess at the structure, which DFT may not use (6 atoms): 10 s on 4 vCPUs (AMD EPYC).", "The learned potential PET-OMat, screening and relaxations of candidate slabs, 3 runs (at most 112 atoms): from 28 s (1 face) to 2.4 min (12 faces) on 16 vCPUs, summing to 3.5 min.", "r²SCAN relaxation in a fixed cell, 6 runs (18 atoms, cell with vacuum): from 21 s (35 k-points, 4 steps) to 40 s (49 k-points, 7 steps) on 16 vCPUs (AMD EPYC), summing to 2.8 min.", "r²SCAN single point, 8 runs: from 12 s (6 atoms, 11×11×11 k-mesh) to 31 s (18 atoms, 121 k-points, cell with vacuum) on 16 vCPUs (AMD EPYC), summing to 3.1 min.", "r²SCAN single point (6 atoms, 896 k-points): 65 s on 4 vCPUs (Intel Xeon).", "Together these used 2.6 vCPU-hours.", "These runs were for 6 cuts of its faces together."]}}